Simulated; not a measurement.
{"formula": "CaHfNi2Al4", "space_group": "Amm2", "property": "Bader charges", "method": {"name": "r²SCAN, with Bader's analysis of the density", "program": "our DFT code", "known_error": "In our tests on over 100 crystals, our DFT code's and VASP's mean charges of an element differed by 0.01 e in the median, and by about 0.3 e at most, in perchlorates, where our DFT code's match a calculation with all the electrons."}, "notes": ["Sites are numbered by element in the order of the structure's list, and are given only where an element's atoms differ by 0.05 e or more.", "A Bader charge is not an oxidation state: in a salt it's usually smaller, and in an alloy it also counts how the atoms share the space.", "Our own script averages the atoms' charges, and gives any maximum of the density on a bond between two like atoms of a non-metal or metalloid to those atoms.", "Electrons between the atoms, as in an electride, count as an atom's unless the density has a maximum there.", "The values leave out spin–orbit coupling."], "structure": {"cell": {"a": 6.771, "b": 3.996, "c": 9.761}, "sites": [["Ca", "2a", 0, 0, 0], ["Hf", "2b", 0.5, 0, 0.1267], ["Ni", "2a", 0, 0, 0.2769], ["Ni", "2b", 0.5, 0, 0.8521], ["Al", "4c", 0.2037, 0, 0.715], ["Al", "4c", 0.3085, 0, 0.4104]], "relaxed_in": "r²SCAN", "starting_structure": "a calculated one from the Open Quantum Materials Database"}, "values": {"mean_charges_e": {"Ca": 1.28, "Hf": 1.36, "Ni": -3.11, "Al": 0.89}, "charges_of_unlike_sites_e": {"Ni1": -2.71, "Ni2": -3.51, "Al1": 0.73, "Al2": 1.06}, "mean_basin_volumes_Å3": {"Ca": 12.5, "Hf": 16.8, "Ni": 26.1, "Al": 12.6}}, "ground_state": {"method": "r²SCAN", "program": "our DFT code", "energy_above_hull_meV_per_atom": 61, "magnetic_order": "none"}, "run_times": {"this_property": ["Our DFT code, r²SCAN single point with Bader charges (8 atoms, 750 k-points): 63 s on 4 vCPUs (Intel Xeon)."]}}